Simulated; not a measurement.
{"formula": "LaScS2", "space_group": "R-3m", "property": "electric field gradients and quadrupole couplings", "method": {"name": "r²SCAN", "program": "dft", "known_error": "In our tests on 74 crystals, 83 quadrupole couplings of various elements lay typically 10% from the measured ones, and within 25% four times in five, though small ones can be far off."}, "notes": ["The gradients are for atoms at rest. Vzz is the tensor's principal value of largest size. A coupling is the size of eQVzz/h, for the isotope's tabulated quadrupole moment Q (Stone, IAEA, INDC(NDS)-0833, 2021)."], "caution": "Some of these results are doubtful; see the notes after them.", "values": {"sites": {"La": {"Vzz_1e21_V_per_m2": -6.22, "asymmetry": 0.0, "isotope": "139La", "quadrupole_coupling_size_MHz": 31.0, "highest_NQR_line_MHz": 6.63}, "Sc": {"Vzz_1e21_V_per_m2": 0.0}, "S": {"Vzz_1e21_V_per_m2": -0.25, "asymmetry": 0.0, "isotope": "33S", "quadrupole_coupling_size_MHz": 0.424, "highest_NQR_line_MHz": 0.212}}}, "structure": {"cell": {"a": 3.855, "c": 19.88}, "sites": [["La", "3a", 0, 0, 0], ["Sc", "3b", 0, 0, 0.5], ["S", "6c", 0, 0, 0.2376]], "relaxed_in": "r²SCAN", "starting_structure": "a calculated one from the Alexandria database"}, "ground_state": {"method": "r²SCAN", "program": "dft", "energy_above_hull_meV_per_atom": 43, "magnetic_order": "none"}, "notes_on_the_results": {"notes": ["At Sc, Vzz is under 0.005 in size, and is counted as zero.", "At La and S, a coarser mesh of k-points may change the gradient by up to a quarter, or by 0.04 × 10²¹ V/m² where it is small."]}, "run_times": {"this_property": ["r²SCAN single point with electric field gradients, 2 runs (4 atoms): 7 s (5,324 k-points) and 18 s (13,500 k-points) on 16 vCPUs (AMD EPYC)."]}}